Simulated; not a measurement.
{"formula": "SrCa3Rh", "space_group": "P-1", "property": "orbital make-up of the electronic states", "method": {"name": "r²SCAN, with Löwdin's projections of the states", "program": "our DFT code", "known_error": "In our tests on 61 crystals, our DFT code and VASP agreed within 0.05 eV on a centre and 1 point on a share nine times in ten, but another choice of orbitals often changes a share by 10 to 60% of itself, and typically moves a centre by 0.1 eV, or by 0.3 for an early metal's d and 0.7 for a metal's p."}, "notes": ["Our DFT code projects the states on free atoms' orbitals, made orthogonal by Löwdin's method, and our own script averages over energy, so counts and shares are approximate.", "A shell's centre is the mean energy of the middle 80% of its filled states, over all its element's atoms, and its marks are the means around their 10% and 90% points. Its count includes its share of the bonds, so a formally empty shell has one too.", "Energies are from the Fermi level, and states are counted down to −12 eV. A shell may have gaps between its marks, so its centre is a mean and needn't be a level. Weight in a distant band can pull a mark far out, and the centre too.", "Densities of states are of both spins, and are converged to about 5%, except beside narrow peaks and in dips. Those at the Fermi level are averaged over about 0.1 eV, so beside a steep edge they take in its tail.", "The rest of the states lies in shells that aren't named, such as most elements' outer s, or in no orbital, as between the atoms. Most metals' empty p shells aren't projected on, so their neighbours' counts and shares take in part of that weight.", "The empty d shells of Sr and Ca are projected on for the shares, and not for the counts.", "The d shells of Sr and Ca are wide enough to take in part of the neighbours' states, so their weight at the Fermi level can be too high."], "values": {"filled_shells": {"Rh 4d": {"electrons_per_atom": 9.1, "centre_eV": -1.85, "lower_mark_eV": -2.1, "upper_mark_eV": -1.5}}, "states_at_the_fermi_level_per_eV_per_atom": 0.62, "mean_states_per_eV_per_atom_in_ranges_from_the_fermi_level": {"−1.5 to 0 eV": 0.59, "−0.3 to 0 eV": 0.66, "0 to 0.3 eV": 0.62, "0 to 1.5 eV": 1.0}, "shares_at_the_fermi_level_percent": {"Ca 3d": 40, "Sr 4d": 23, "Rh 4d": 6, "the rest": 31}, "states_at_the_fermi_level_per_eV_per_atom_of_its_element": {"Sr 4d": 0.72, "Ca 3d": 0.41, "Rh 4d": 0.18}}, "structure": {"cell": {"a": 6.889, "b": 7.76, "c": 7.909, "alpha": 65.27, "beta": 78.32, "gamma": 69.99}, "sites": [["Sr", "2i", 0.4898, 0.2516, 0.711], ["Ca", "1a", 0, 0, 0], ["Ca", "1c", 0, 0.5, 0], ["Ca", "2i", 0.0399, 0.2652, 0.4876], ["Ca", "2i", 0.4507, 0.7196, 0.811], ["Rh", "2i", 0.2082, 0.5946, 0.2155]], "relaxed_in": "r²SCAN", "starting_structure": "a calculated one from the Alexandria database"}, "ground_state": {"method": "r²SCAN", "program": "our DFT code", "energy_above_hull_meV_per_atom": 37, "magnetic_order": "none"}, "notes_on_the_results": {"notes": ["Within 1.5 eV of the Fermi level the density of states, per eV and atom and averaged over about 0.1 eV, is highest (1.32) at +0.85 eV. Within 1.5 eV of the Fermi level it is lowest (0.53) at −0.90 eV."]}, "run_times": {"this_property": ["Our DFT code, r²SCAN single point with density of states, 2 runs (10 atoms, 180 k-points, 900-point k-mesh for the density of states): 78 to 81 s each on 16 vCPUs (AMD EPYC).", "Of these, the runs added for the analysis of the shells (methods run: r²SCAN) used 21 vCPU-minutes.", "Of these, the runs added for the analysis of the Fermi level (methods run: r²SCAN) used 22 vCPU-minutes.", "A calculation may also rest on runs that weren't added for it."]}}